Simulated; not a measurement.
{"formula": "SrNbO3", "space_group": "Pm-3m", "property": "dilute substitutional solute", "of": {"solute": "Cr"}, "method": {"name": "r²SCAN supercell, relaxed in a fixed cell and corrected for its strain", "program": "dft", "known_error": "In pure non-magnetic metals, plain r²SCAN missed 22 measured heats of solution by 0.13 eV on average and up to 0.5, 32 changes of volume by 0.6 Å³ and up to 3.8, with transition metals' the worst, and 18 bindings with a vacancy by 0.07 eV and up to 0.2, and all three heats at saturation were 0.3 to 0.7 eV too high; no compound was checked."}, "notes": ["One atom of Cr took the place of one of Nb or Sr or O in a supercell of 60 atoms that repeats every 9.9 Å, and the atoms were relaxed in the fixed cell. Each of three unlike sites was calculated.", "The remaining notes are on the crystal's structure and ground state.", "A measured crystal that otherwise matches it is reported with a distortion to a lower symmetry, which the calculated one lacks."], "structure": {"cell": {"a": 4.038}, "sites": [["Sr", "1a", 0, 0, 0], ["Nb", "1b", 0.5, 0.5, 0.5], ["O", "3c", 0, 0.5, 0.5]], "relaxed_in": "r²SCAN", "starting_structure": "a calculated one from the Materials Project"}, "values": {"replaces": "Nb", "heat_of_solution_from_its_element_eV": 0.14, "chemical_potential_of_the_replaced_atom_for_that_heat_from_its_element_eV": -0.12, "heat_of_solution_at_saturation_eV": 0.18, "change_of_volume_Å3_per_solute_atom": -7.2, "solute_moment_μB": 2.3}, "ground_state": {"method": "r²SCAN", "program": "dft", "energy_above_hull_meV_per_atom": 4, "magnetic_order": "none"}, "notes_on_the_results": {"notes": ["Its heat of solution on Nb is 0.14 eV, counted from antiferromagnetic bcc Cr (space group Im-3m). That is for the growth of the host that favours the solute most, with a chemical potential, counted from the element at 0 K, of −0.12 eV for Nb, in equilibrium with solid Sr₄Nb₂O₉ from the Materials Project, solid Sr₇Nb₆O₂₁ from the Materials Project and solid SrNb₂O₄ from the Materials Project. The heat would be 3.21 eV on Sr and 6.43 eV on O, in the growth that favours each. At saturation the heat on Nb is 0.18 eV, with chemical potentials, counted from the elements at 0 K, of −0.04 eV for Cr and −0.12 eV for Nb, in equilibrium with solid Sr₄Nb₂O₉ from the Materials Project, solid Sr₇Nb₆O₂₁ from the Materials Project, solid SrNb₂O₄ from the Materials Project and solid Sr₂CrNbO₆ from the Materials Project. The higher the heat at saturation, the less dissolves. r²SCAN puts the magnetic metal Cr too low in energy beside many of its compounds, so a heat that is counted from it may be some tenths of an eV too high, above all where the solute loses its moment.", "With the Cr on Nb, relaxing moves the nearest atoms: 6 O by 0.01 Å inwards. The Cr stays on the site, and as nearest neighbours has 6 O at 2.01 Å. By the cell's stress and the host's bulk modulus, each atom of Cr would shrink the crystal by 7.2 Å³, or 54% of a mean atom's volume. For the fixed cell's strain, 0.02 eV has been taken off its energy there. The solute is set against the supercell relaxed without it, which lies 0.14 eV under the undistorted crystal. The Cr has a moment of 2.30 μB. A real solute's may fluctuate or be screened, which this calculation can't show, and its size and heat depend on it. The cell has a net moment of 2.19 μB, along the solute's.", "On Sr the Cr would change the volume by −3.9 Å³, ends 0.64 Å off the site, has a moment of 3.78 μB, and has 5 O at 2.27 to 2.69 Å. On O it would change the volume by +10.6 Å³, has a moment of 1.31 μB, and has 2 Nb at 2.02 to 2.22 Å and 2 O at 2.22 Å.", "No site between the atoms was calculated. Each cell was relaxed again after the Cr had been pushed 0.3 Å off its place, so that no symmetry could hold it. That lowered the cell's energy by 0.10 eV for the lone Cr on Nb, 0.27 eV for the lone Cr on Sr and 0.89 eV for the lone Cr on O, and the results above are for those forms. A lower form may still have been missed. Zero-point motion and the entropy of vibrations are left out."]}, "run_times": {"this_property": ["Choice of a supercell: 2 s on 16 vCPUs (AMD EPYC).", "r²SCAN single point (5 atoms, 2,304 k-points): 15 s on 4 vCPUs (AMD EPYC).", "r²SCAN single point, 2 runs (5 atoms, 2,304 k-points): 23 to 24 s each on 4 vCPUs (AMD EPYC).", "r²SCAN single point, 16 runs (60 atoms): from 31 s (3×3×3 k-mesh, spin-polarised) to 10 min (192 k-points, spin-polarised) on 16 vCPUs (AMD EPYC), summing to 61 min.", "r²SCAN relaxation in a fixed cell, 15 runs (60 atoms, 3×3×3 k-mesh): from 23 s (4 steps) to 5.3 min (spin-polarised, 11 steps) on 16 vCPUs (AMD EPYC), summing to 22 min.", "Together these used 22 vCPU-hours.", "Its runs, timed or not, include those on the perfect crystal, but not any shared ones behind its elements' energies and its competing phases."]}}